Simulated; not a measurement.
{"formula": "KLiPaCl6", "space_group": "P-31c", "property": "relaxed structure and formation energy", "method": {"name": "r²SCAN+rVV10", "program": "dft", "known_error": "On compounds of Pa to Cm in our tests, with or without rVV10, it missed over 50 measured formation enthalpies by 0.07 to 0.08 eV per atom and 147 volumes by 2.2% on average. Its competing phases and elements may have used any of our builds. Put on one zero, their energies agreed within 0.13 meV per atom in nine of ten, but about one magnetic run in fifty ended in another state."}, "notes": ["A learned potential took the relaxation's first steps, and DFT finished it. No distortion of lower symmetry was looked for, except any that an order of spins or orbitals brings, so the crystal may be unstable against one.", "The values with spin–orbit coupling rest on a further run, with no atom moved and the spins started along c. All the others leave it out. With Pa to Cm we haven't tested the coupling's effect on the formation energy against measurement, and it can differ much between functionals and between programs.", "The hull is built from a list of measured and predicted phases of these elements, in the same method. Most of those were relaxed by a learned potential and then loosely by DFT, which in a few left the potential's cell as it was.", "In our tests the cohesive energies of Th to Cm missed by up to 1 eV per atom.", "The formation energy is relative to bcc K, bcc Li, tetragonal Pa and Cl₂ molecules.", "Our list of phases has no other structure of this formula, so none was compared.", "Few compounds of Pa have been made, so a missing competing phase is likelier than usual.", "A partly filled 5f shell has several states in r²SCAN, and a calculation can end in one that is up to 0.1 eV per atom above the lowest, with another gap and another ranking of the magnetic orders.", "The moments on protactinium are the spins alone, without the orbital moment, which opposes the spin and is usually as large or larger. The real moments on protactinium, and their order, may be quite different, or they may vanish.", "Protactinium has no stable isotope, so this crystal is radioactive.", "With spin–orbit coupling a gap in r²SCAN+rVV10 is usually too narrow, so it needn't be nearer the real one than the gap without.", "r²SCAN+rVV10 can choose the wrong magnetic order, or give one to a crystal that really has none."], "caution": "Some of these results are doubtful; see the notes after them.", "values": {"formation_energy_eV_per_atom": -2.27, "energy_above_hull_meV_per_atom": 10, "cohesive_energy_eV_per_atom": 4.19, "band_gap_eV": 1.35, "gap_is_direct": true, "least_direct_gap_eV": 1.35, "density_g_per_cm3": 3.1, "volume_Å3_per_atom": 29.18, "magnetic_order": "ferromagnetic", "kind_of_order_is_decided_in_this_method": false, "net_moment_μB_per_formula_unit": 1.0, "formation_energy_with_spin_orbit_eV_per_atom": -2.269, "band_gap_with_spin_orbit_eV": 1.07, "dimensions_of_bonding": 3, "is_polar": false, "nearest_neighbours_Å": {"Li–Cl": 2.58, "Pa–Cl": 2.65, "K–Cl": 3.08}, "neighbours": {"K": "6 Cl at 3.08 Å [KCl₆ octahedron]", "Li": "6 Cl at 2.58 Å [LiCl₆ octahedron, angles 85 to 96°]", "Pa": "6 Cl at 2.65 Å [PaCl₆ octahedron, angles 82 to 96°]", "Cl": "1 Li at 2.58 Å, 1 Pa at 2.65 Å and 1 K at 3.08 Å"}, "shortest_distances_of_other_pairs_Å": {"Li–Pa": 3.89}, "lowest_mixture_of_other_formulas": [{"formula": "K2PaCl6", "space_group": "P2_1/c", "share_of_atoms": 0.5, "formation_energy_eV_per_atom": -2.341, "structure_is_from": "Alexandria"}, {"formula": "PaCl4", "space_group": "I4_1/amd", "share_of_atoms": 0.278, "formation_energy_eV_per_atom": -2.295, "structure_is_from": "the Materials Project"}, {"formula": "LiCl", "space_group": "Fm-3m", "share_of_atoms": 0.222, "formation_energy_eV_per_atom": -2.126, "structure_is_from": "the Materials Project"}], "energy_above_that_mixture_meV_per_atom": 10}, "structure": {"cell": {"a": 6.745, "c": 13.331}, "sites": [["K", "2b", 0, 0, 0], ["Li", "2c", "1/3", "2/3", 0.25], ["Pa", "2d", "2/3", "1/3", 0.25], ["Cl", "12i", 0.0083, 0.3702, 0.1378]], "relaxed_in": "r²SCAN+rVV10", "before_relaxation": {"source": "a calculated one from the Alexandria database", "space_group": "P-31c", "cell": {"a": 6.855, "c": 14.03}, "sites": [["K", "2b", 0, 0, 0], ["Li", "2c", "1/3", "2/3", 0.25], ["Pa", "2d", "2/3", "1/3", 0.25], ["Cl", "12i", 0.0027, 0.3676, 0.1429]]}}, "notes_on_the_results": {"notes": ["The lowest orders that were compared lie within 1 meV per magnetic atom of each other, so in this method the crystal would order only below about 10 K, if at all, unless other pairs of spins couple more strongly.", "Through its 6 Cl, Li shares edges with 3 Pa. Through its 6 Cl, Pa shares edges with 3 Li. That count leaves out K.", "The magnetic order is undecided, since the lowest states are too close to rank with confidence.", "The band gap is direct, at a point near k = (0.5, −0.22, 0.08). Both edges of the gap belong to the majority spin. The valence bands are as high at M, to within 0.01 eV. r²SCAN puts the filled 5f levels of protactinium too high and the empty ones too low, so the real gap may be much wider than r²SCAN's, as it was by 1.5 to 2 eV in our tests of three dioxides. Here k is in the reciprocal axes of the conventional cell."]}, "run_times": {"relaxation_and_ground_state": ["The learned potential PET-MAD, first guess at the structure, which DFT may not use (18 atoms): 14 s on 4 vCPUs (AMD EPYC).", "r²SCAN+rVV10 single point, 4 runs (18 atoms, 32 k-points): from 14 s (light settings) to 27 s (spin-polarised, light settings) on 4 vCPUs (Intel Xeon), summing to 91 s.", "r²SCAN+rVV10 single point, 6 runs (spin-polarised): from 9 s to 36 s (both of those: 18 atoms, 75 k-points) on 16 vCPUs (Intel Xeon), summing to 1.9 min.", "r²SCAN+rVV10 relaxation (18 atoms, 32 k-points, spin-polarised, 6 steps): 14 s on 16 vCPUs (Intel Xeon).", "r²SCAN+rVV10 single point with band energies, 3 runs (18 atoms, spin-polarised): from 12 s (18 k-points, bands at 14 k-points) to 23 s (75 k-points, bands at 38 k-points) on 16 vCPUs (Intel Xeon), summing to 49 s.", "r²SCAN+rVV10+SOC single point with band energies, 2 runs (18 atoms, 18 k-points): 26 s (bands at 14 k-points) and 26 s (with a search for the band edges over many further k-points) on 16 vCPUs (Intel Xeon).", "Together these used 67 vCPU-minutes."]}}